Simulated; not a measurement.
{"material": "monolayer Bi₂Se₃ on ZrN(100)", "family": "contacts to monolayer semiconductors", "design": {"channel": "Bi2Se3", "contact": "ZrN", "face": null}, "method": "r²SCAN+rVV10 with PAW at 420 eV and 0.1 eV of Gaussian smearing relaxes one sheet on a slab at least 6.5 Å thick, from a structure that the learned potential PET-MAD has chosen and relaxed. A metal's values are the mean of two thicknesses. The free sheet's band edges are HSE06's, with spin–orbit shifts from r²SCAN in VASP.", "check_against_measurements": {"summary": "Against published spectra of 18 monolayers on clean conductors (such as those of Bruix et al.), hole barriers were 0.20 eV off (root mean square, and 0.64 at worst), and the change from one channel to another 0.13 eV off, while three monolayer transistors' electron barriers (Xing et al. and Liu et al.) were 0.16 to 0.63 eV under the calculated ones. The change from one contact to another is much less sure: in those spectra it was 0.23 eV off, no better than predicting no change (0.20), and in devices, mostly of thicker flakes that were calculated as one sheet, it was 0.34 eV off against 0.42, a gain that rests on one laboratory's series, with only 5 of 14 large calculated changes measured at half their size or more. One more measured contact gave no result, as its relaxation didn't settle. A later comparison, with one spectrum each of MoSSe, WSSe, PtTe₂, phosphorene, arsenene and PbI₂ (such as that of Sakano et al.), was worse: their hole barriers were 0.38 eV off (0.73 for phosphorene), and a change of channel 0.41 eV, against 0.73 for predicting none. Beyond those, only the dichalcogenides of Mo and W, PtSe₂, InSe and GaSe were compared. The other properties, the metallic compounds and most of the other contacts weren't.", "properties": {"electron barrier": {"bar": "missed, with an error of 0.23 eV in a change of contact in spectra, against 0.20 for predicting no change, though it met the bar in devices and, over all the spectra, for a change of channel", "least_change_taken_as_resolved": "0.45 eV"}, "hole barrier": {"bar": "missed, with an error of 0.23 eV in a change of contact in spectra, against 0.20 for predicting no change, though it met the bar in devices and, over all the spectra, for a change of channel", "least_change_taken_as_resolved": "0.45 eV"}}, "failed": {"a barrier's change between two contacts, against spectra": "an error in a change of 0.23 eV, against a bar of 0.40 and 0.20 for predicting no change, though it beat that against devices"}}, "no_result": "The atoms were still rearranging after 31 steps of relaxation.", "run_times": ["starting structure from the learned potential PET-MAD, 2 runs (183 to 215 atoms): 87 to 106 s each on 16 vCPUs (AMD EPYC, Intel Xeon).", "r²SCAN+rVV10 relaxation in our DFT code, 5 runs (183 to 215 atoms): 4,147 to 5,768 s each on 60 vCPUs (AMD EPYC).", "r²SCAN+rVV10 single point in our DFT code (183 atoms): 518 s on 60 vCPUs (AMD EPYC).", "r²SCAN+rVV10 single points on the whole and its two parts in our DFT code (183 atoms): 614 s on 60 vCPUs (AMD EPYC)."]}